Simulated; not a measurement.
{"formula": "CaAu3Sn", "space_group": "P4/nmm", "property": "Mössbauer parameters", "of": {"nucleus": "197Au"}, "method": {"name": "r²SCAN", "program": "dft", "known_error": "Those of linear gold(I) were 11 to 38% too small, and those of square-planar gold(III) up to 1.9 mm/s off, most of all where the measured one is near zero."}, "notes": ["Spin–orbit coupling is left out, which can move the gradients at and beside Au and Sn. In our tests it moved some heavy elements' by next to nothing, and Bi's in Bi₂Se₃ by over half.", "Where the asymmetry is near 1, the signs and Vzz's axis say little.", "The line was fitted to shifts from −1.47 to +2.45 mm/s, so one outside that range may be further off."], "structure": {"origin_choice": 2, "cell": {"a": 6.13, "c": 6.071}, "sites": [["Ca", "2a", 0.75, 0.25, 0], ["Au", "2c", 0.25, 0.25, 0.1973], ["Au", "4e", 0, 0, 0.5], ["Sn", "2c", 0.25, 0.25, 0.7673]], "relaxed_in": "r²SCAN", "starting_structure": "a guess, made by putting other elements into a structure that a learned potential had relaxed, and scaling its cell"}, "values": {"sites": {"Au1": {"isomer_shift_mm_per_s": null, "quadrupole_splitting_mm_per_s": -1.71, "Vzz_1e21_V_per_m2": -16.1, "asymmetry": 0, "Vzz_axis": "along c (towards a neighbouring Sn)"}, "Au2": {"isomer_shift_mm_per_s": null, "quadrupole_splitting_mm_per_s": -1.5, "Vzz_1e21_V_per_m2": -12.4, "asymmetry": 0.94, "Vzz_axis": "towards a neighbouring Sn"}}}, "ground_state": {"method": "r²SCAN", "program": "dft", "energy_above_hull_meV_per_atom": 80, "magnetic_order": "none"}, "notes_on_the_results": {"notes": ["The parameters are for atoms at rest. Velocities are for the γ ray of 77.3 keV. The splitting has the sign of eQVzz, for the ground level's tabulated quadrupole moment Q of +547 mb (Stone, IAEA, INDC(NDS)-0833, 2021). A site's number counts its element's sites in the structure's order.", "At Au1 the isomer shift comes out as +3.09 mm/s.", "At Au2 the isomer shift comes out as +1.72 mm/s.", "By Löwdin's projections in the DFT code, Au1's d orbitals hold 9.72 electrons, and dxy + dx²−y² − (dxz + dyz)/2 − dz² is +0.06, with z along the axis of Vzz; Au2's d orbitals hold 9.73 electrons, and dxy + dx²−y² − (dxz + dyz)/2 − dz² is +0.09, with z along the axis of Vzz. These counts move charge from anions to cations, so they compare only between sites with like neighbours, and to about 0.03 electron. A positive imbalance makes Vzz more positive, but uneven p orbitals, which aren't counted, often outweigh it.", "The isomer shift is against a source in Pt, from the density at the nucleus by a straight line that is fitted to the measured shifts of 12 sites. It misses those by nearly a fifth of their range, so the shift isn't given as a value.", "The remaining notes are on the crystal's structure and ground state.", "Another structure of this formula, one from Alexandria in space group P2_1/c, lies 24 meV per atom below the crystal."]}, "run_times": {"this_property": ["r²SCAN single point with electric field gradients (10 atoms, 1,764 k-points): 3.6 min on 4 vCPUs (Intel Xeon).", "r²SCAN single point with electric field gradients on a coarser k-mesh as a check (10 atoms, 864 k-points): 82 s on 4 vCPUs (Intel Xeon).", "r²SCAN single point (10 atoms, 392 k-points): 35 s on 4 vCPUs (Intel Xeon).", "Together these used 22 vCPU-minutes."]}}